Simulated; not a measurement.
{"formula": "Be2SnSiAs4", "space_group": "I-4", "property": "Seebeck coefficient against doping and temperature", "of": {"carriers": "holes"}, "method": {"name": "Boltzmann equation at a constant relaxation time, on r²SCAN's bands with spin–orbit coupling", "program": "The DFT code and BoltzTraP2 26.3.1", "known_error": "In our tests on 18 doped crystals with gaps under 1 eV in r²SCAN, it missed 76 measured coefficients by 24 μV/K in the median, and nine in ten by under 100."}, "notes": ["BoltzTraP2 interpolated the bands from 311 k-points that symmetry leaves distinct, and misses further points near the edges by about 1 meV.", "Each mass is that of one parabolic band with as many holes and the same conductivity or Seebeck coefficient. Those are of the holes alone, and count the undoped crystal's own among them.", "The values without an axis are for grains of all orientations side by side.", "While one sign of carrier conducts, the coefficient depends on how the relaxation time changes with energy, and not on its length. The second set of values has scattering in proportion to the density of states, which in doped crystals missed measurements by more, nearly always falling short, and sometimes had the wrong sign.", "Doping only moves the Fermi level in the static crystal's bands, which is crude at 10²¹ per cm³. Phonon drag and polarons are left out, and whether the crystal can be so doped or so heated isn't calculated.", "The remaining notes are on the crystal's structure and ground state.", "With spin–orbit coupling a gap in r²SCAN is usually too narrow, so it needn't be nearer the real one than the gap without."], "caution": "Some of these results are doubtful; see the notes after them.", "structure": {"cell": {"a": 5.475, "c": 10.974}, "sites": [["Be", "2a", 0, 0, 0], ["Be", "2c", 0, 0.5, 0.25], ["Sn", "2b", 0, 0, 0.5], ["Si", "2d", 0, 0.5, 0.75], ["As", "8g", 0.2164, 0.23, 0.1322]], "relaxed_in": "r²SCAN", "starting_structure": "a calculated one from the Open Quantum Materials Database"}, "values": {"net_doping_per_cm3": [1e+18, 1e+19, 1e+20, 1e+21], "seebeck_coefficient_microvolt_per_K": {"300 K": [368, 204, 97, 36], "600 K": [525, 334, 175, 71], "900 K": [569, 414, 235, 103]}, "seebeck_coefficient_with_scattering_by_density_of_states_microvolt_per_K": {"300 K": [251, 94, 40, 13], "600 K": [391, 206, 83, 29], "900 K": [421, 286, 130, 45]}, "seebeck_coefficient_by_axis_microvolt_per_K": {"a": {"300 K": [365, 202, 98, 35], "600 K": [524, 334, 174, 70], "900 K": [559, 413, 233, 101]}, "c": {"300 K": [376, 207, 96, 38], "600 K": [527, 336, 177, 75], "900 K": [592, 419, 240, 108]}}, "conductivity_over_relaxation_time_1e18_per_ohm_m_s": {"300 K": [0.084, 0.76, 6.6, 55], "600 K": [0.07, 0.68, 6.4, 54], "900 K": [0.067, 0.63, 6.1, 54]}, "conductivity_over_relaxation_time_by_axis_1e18_per_ohm_m_s": {"a": {"300 K": [0.09, 0.81, 7.1, 57], "600 K": [0.074, 0.73, 6.8, 56], "900 K": [0.072, 0.67, 6.4, 55]}, "c": {"300 K": [0.071, 0.67, 5.8, 51], "600 K": [0.061, 0.6, 5.6, 51], "900 K": [0.059, 0.56, 5.4, 50]}}, "undoped_seebeck_coefficient_microvolt_per_K": {"600 K": 19, "900 K": 43}, "undoped_seebeck_coefficient_with_scattering_by_density_of_states_microvolt_per_K": {"600 K": -132, "900 K": -134}, "undoped_seebeck_coefficient_by_axis_microvolt_per_K": {"a": {"600 K": -66, "900 K": -28}, "c": {"600 K": 321, "900 K": 292}}, "undoped_conductivity_over_relaxation_time_1e18_per_ohm_m_s": {"600 K": 0.00065, "900 K": 0.022}, "undoped_conductivity_over_relaxation_time_by_axis_1e18_per_ohm_m_s": {"a": {"600 K": 0.00076, "900 K": 0.026}, "c": {"600 K": 0.00043, "900 K": 0.015}}, "undoped_carriers_of_each_sign_per_cm3": {"600 K": 4600000000000000.0, "900 K": 1.7e+17}, "fermi_level_below_the_valence_band_top_eV": {"300 K": [-0.03, 0.04, 0.15, 0.42], "600 K": [-0.15, -0.03, 0.12, 0.41], "900 K": [-0.3, -0.12, 0.08, 0.39]}, "conductivity_mass_in_electron_masses": {"300 K": [0.34, 0.37, 0.43, 0.51], "600 K": [0.4, 0.41, 0.44, 0.52], "900 K": [0.44, 0.45, 0.46, 0.53]}, "seebeck_mass_in_electron_masses": {"300 K": [0.38, 0.46, 0.75, 1.2], "600 K": [0.64, 0.67, 0.83, 1.2], "900 K": [0.83, 0.84, 0.93, 1.2]}, "highest_power_factor_over_relaxation_time_1e10_W_per_m_K2_s": {"300 K": 7.3, "600 K": 28, "900 K": 57}, "doping_at_that_power_factor_per_cm3": {"300 K": 7e+20, "600 K": 1e+21, "900 K": 1e+21}, "seebeck_coefficient_at_that_power_factor_microvolt_per_K": {"300 K": 43, "600 K": 71, "900 K": 103}, "with_a_coefficient_of_at_least_100_microvolt_per_K": {"highest_power_factor_over_relaxation_time_1e10_W_per_m_K2_s": {"300 K": 6.2, "600 K": 26}, "doping_at_that_power_factor_per_cm3": {"300 K": 9e+19, "600 K": 4e+20}, "seebeck_coefficient_at_that_power_factor_microvolt_per_K": {"300 K": 100, "600 K": 102}}, "gap_of_these_bands_eV": 0.85}, "ground_state": {"method": "r²SCAN", "program": "dft", "energy_above_hull_meV_per_atom": 14, "magnetic_order": "none"}, "notes_on_the_results": {"notes": ["The undoped crystal's own electrons and holes change the coefficient by 10 μV/K or more up to 10¹⁸ per cm³ at 900 K, and the second set's often at heavier doping and lower temperature too. Those values hang on the gap, and on giving electrons and holes the same relaxation time. r²SCAN usually makes a gap too narrow. HSE06 gives these bands a gap of 1.20 eV.", "The bands have a gap of 0.85 eV, against a gap of 0.95 eV without spin–orbit coupling.", "Within 0.3 eV of their top, the valence bands have maxima at Γ (one valley) and at Γ (one valley, 0.12 eV lower).", "The undoped values hang on the gap, and the coefficient above all on the assumption that electrons and holes have the same relaxation time. At 600 and 900 K the two sets disagree even in its sign, so the bands alone don't settle it. At 600 K they hold only for a perfect crystal, since a real one's defects can outnumber so few carriers. At 300 K the gap is too wide for the sums to give them.", "The highest power factor is sought among the dopings of 10¹⁷ to 10²¹ per cm³ that give the coefficient the carriers' own sign, and leave the Fermi level within 0.5 eV of the gap. At 600 and 900 K it is still rising at one of those limits. At 300 and 600 K its coefficient is under 100 μV/K in size, so the carriers' own conduction of heat would leave a poor thermoelectric.", "The remaining notes are on the crystal's structure and ground state.", "At its size, the gap in r²SCAN is typically 20 to 40% too narrow, by our tests, and can be under half the real one."]}, "run_times": {"this_property": ["r²SCAN+SOC single point with band energies, 4 runs (8 atoms, 75 k-points): from 14 s (bands at 39 k-points) to 36 s (bands at 138 k-points) on 16 vCPUs (AMD EPYC), summing to 1.7 min.", "BoltzTraP2, band interpolation and Boltzmann transport (8 atoms, 16 bands, 311 irreducible k-points): 21 s on 4 vCPUs (AMD EPYC).", "BoltzTraP2, band interpolation and search for valleys (8 atoms, 16 bands, 311 irreducible k-points): 15 s on 4 vCPUs (AMD EPYC).", "Together these used 29 vCPU-minutes."]}}